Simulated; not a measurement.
{"film": "amorphous In–Ga–Zn oxide (In:Ga:Zn = 5:1:3)", "defect": "one added F", "series": "Added F atoms in amorphous In–Ga–Zn oxide (In:Ga:Zn = 5:1:3), from site to site", "method": "Plane-wave PAW DFT in our DFT code, at the one k-point (¼, ¼, ¼) and at the film's own fixed lattice. r²SCAN found the structures, with the middle of a smooth cutoff at 330 eV in the searches and then at 540 eV. HSE06, DD-PBE0 and HISS are single points at those structures, at 510 eV. DD-PBE0 has 1/ε∞ = 0.255 of exact exchange, by the film's calculated ε∞, and HISS is a double range-separated hybrid. An even number of electrons was relaxed without spin, and then tested for a lower magnetic state in r²SCAN, but not in the hybrids. \"HSE06, relaxed\" is no single point, but has each structure converged again in HSE06. At each charge DFT relaxed starting structures about the site. Where a first round of those gave a form of the wanted sort, with an even number of electrons, a learned potential proposed more. The lowest form of that sort was taken, which needn't be the lowest in the cell. Where hops were searched, it then settled, step by step, into any lower minimum that it reaches with its charge kept, either over less than 0.2 eV or, if that minimum is no hop away, by a way no higher than its lowest hop. The film wasn't annealed about it. Only the ion F⁻ was searched, between the film's atoms or in the place of an O that it pushes out. The first starts lay within about 3.5 Å of the chosen O, and were followed wherever they relaxed to. A formation energy has the Fermi level at the same method's conduction edge, counts F from ½F₂ at rest, and has Kumagai and Oba's correction for a charge's images. The edges are from a 2×2×2 mesh through Γ. Electrons that spread over more than a quarter of the atoms are the band's, and give no value. Atoms' charges and spins, lengths and harmonic wavenumbers are r²SCAN's, the last with all but the defect's own atoms held. A free energy adds the ideal gases, those atoms' modes and an O₂'s spin states, less the chosen O's three modes for each O of the film that those atoms include or replace, and no other change in the film's vibrations or edges. To see whether the glass itself had relaxed, each of r²SCAN's forms was undone and relaxed, which can miss a gain. A form one hop away wasn't, and may include one. It's the end of a hop that was recorded, and others may end lower. In, Ga and Zn count as bonded to O, F or N within 2.65, 2.35 and 2.5 Å, and to Cl within 0.35 more. Two anions are bonded within 2.1 Å, or 2.3 with Cl. A metal's count of O leaves out an added O₂. Its bond to O is broken or made if it passes that length by 0.15 Å on both sides. Coordinates are in Å from the middle of the defect's anions, or from the O that has most of a lone hole, as are a form's distances to the chosen site and to other forms. The film's change leaves out any atom that is added or taken out, with its bonds.", "film's_making": "The film is modelled by 6 cubic, periodic and stoichiometric cells of 168 atoms, with no surface and no hydrogen of their own. A learned potential cooled each from a melt, at 10 K/ps from 1,900 to 700 K, at no pressure. 2 more of this film's cells were dropped for beginning to crystallise. r²SCAN relaxed the cells to zero pressure, though a cube keeps a shear stress of about 1 GPa, and aged them: it put a vacancy (neutral, and +2) or a proton at each O, or a hydride beside each metal atom, relaxed, undid that and relaxed again, and kept any form that was over 0.04 eV lower with no O–O or metal–metal bond. A wider search can still find lower ones. A sputtered or ALD film isn't made so, and its structure may differ.", "known_errors": "At 30 sites of ten such defects in three compositions, r²SCAN's search was repeated with up to twice the starts and other random shakes. Of their 55 forms, 51 kept their energy within 0.05 eV. The other four differed by 0.3 to 0.5 eV (20 to 35% of r²SCAN's mean gap), two each way, so a search can miss a lower form. In cells four times as large, relaxed again in r²SCAN at the lower cutoff and with no new search, 55 formation energies moved by 0.13 eV, and 39 levels by 0.12 (root mean squares; both about 9% of that gap). Those of charged added O, of two holes and of two trapped electrons moved by up to 0.5. At the same structures, 16 r²SCAN levels differed in VASP by 0.04 eV, and 47 formation energies by 0.08 (root mean squares; 3 and 6% of that gap).", "lab_check": "No energy or level of this defect in an amorphous film was compared with a measurement, so those and their trends with composition are unchecked. In crystals, the enthalpies of making ZnF₂ and GaF₃ from their metals' oxides and F₂, with O₂ given off, were compared with measured ones, at 298 K and with r²SCAN's harmonic modes. HSE06's were 2.5% off (0.05 eV for each F; a root mean square), within our bar of 0.2 eV, r²SCAN's and DD-PBE0's 3%, and HISS's 6%. HSE06's gap of amorphous InGaZnO₄ is 21% under measured ones, and DD-PBE0's and HISS's are 8 to 9% over.", "cell": {"atoms": "In40 Ga8 Zn24 O96", "side_Å": 12.97, "film's_density_g/cm³": 6.31}, "site": "cell 5, site 83, an O that was chosen at random, apart from its cell's others", "cell's_gap_eV": {"r²SCAN": 0.99, "HSE06": 2.06, "DD-PBE0": 2.79, "HISS": 2.96, "HSE06, relaxed": 2.12}, "calculated_static_permittivity_in_the_correction": 14.3, "charges": [{"charge": "−1", "starting_structures": "45", "it_is": "a fluoride ion", "its_anions": [{"atom": "F", "its_metals_(and_how_many_O_each_has)": "Zn at 2.02 Å (3 O), In at 2.33 Å (5 O), In at 2.38 Å (5 O)", "Bader_charge_e": -0.81}], "from_the_chosen_site_Å": 4.78, "film's_change": {"furthest_move": "O by 0.45 Å", "bonds_broken": "1 Zn–O"}, "atoms_within_3.5_Å_xyz": "F 0.00 0.00 0.00; Zn 1.41 -0.49 -1.36; In -1.08 1.29 -1.61; In -0.59 1.15 2.00; O -1.98 1.63 0.28; O 1.19 2.09 1.42; O 1.05 -2.36 -1.19; O 0.49 0.50 -2.76; O -0.56 -0.80 2.75; O 2.93 0.27 -0.45; Ga 2.63 0.97 1.26; O 0.18 2.95 -1.38; O -2.67 -0.02 -1.98; Zn 1.23 -1.45 2.90", "its_own_atoms'_wavenumbers_cm⁻¹": [367, 234, 187], "formation_energy_eV": {"r²SCAN": -2.93, "HSE06": -2.84, "DD-PBE0": -3.19, "HISS": -3.51, "HSE06, relaxed": -2.92}, "of_which_the_images'_correction_in_r²SCAN_eV": 0.08, "to_add_for_a_free_energy_eV": {"against": "1 bar of F₂", "100 °C": 0.32, "250 °C": 0.44}}], "note_on_the_runs": "A run of rough relaxations has up to four, with the time of all and the steps of the longest.", "run_times": ["rough r²SCAN relaxations of a search, in our DFT code, 13 runs (168 to 169 atoms): 60 to 909 s each on 4 vCPUs (AMD EPYC, Intel Xeon).", "relaxations with a learned potential, and not DFT (169 atoms): 6 s on one shared H100.", "r²SCAN relaxation and single point, in our DFT code, 2 runs (168 to 169 atoms): 187 to 267 s each on 8 vCPUs (AMD EPYC).", "single points in HSE06, DD-PBE0, HISS, with the search for lower states, in our DFT code (169 atoms): 43 s on one H100.", "HSE06 relaxation and single point, in our DFT code (169 atoms): 23 s on one H100.", "r²SCAN force constants by finite differences, in our DFT code, 2 runs (168 to 169 atoms): 301 to 375 s each on 8 vCPUs (AMD EPYC, AMD EPYC 9755).", "the molecule F₂ in each method, with its modes, in our DFT code (2 atoms): 210 s on 8 vCPUs (AMD EPYC 9755).", "rough r²SCAN relaxations of a search, in our DFT code (168 atoms): 63 s on 8 vCPUs (AMD EPYC).", "single points in HSE06, DD-PBE0, HISS, with the search for lower states, in our DFT code (168 atoms): 54 s on one H200.", "HSE06 relaxation and single point, in our DFT code (168 atoms): 24 s on one H200.", "single points in r²SCAN, HSE06, DD-PBE0, HISS, with the search for lower states, in our DFT code (168 atoms): 136 s on one H200.", "single points in HSE06, with the search for lower states, in our DFT code (168 atoms): 36 s on one H200."]}